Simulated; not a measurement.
{"step": "cyclo[CCCCHCHCH]* → CCHCHCHCC*", "face": "Rh(211)", "about": "Part of a network of reactions for the thermal atomic layer deposition of Rh on itself. The slab was cut from the crystal at rev-vdW-DF2's lattice (a = 3.811 Å), and is 8.4 Å thick, with its lowest 50% of atoms held. It has (111) terraces three atoms wide, between (100) steps. In rev-vdW-DF2's tests of this slab with Cl, CO and an adatom, a finer k-mesh than the energies' moved an energy of adsorption by up to 0.02 eV (1.3%), a wider cell (where the site was the same) by 0.006 eV (0.4%), and more held layers by 0.03 eV (1.7%), where the percentages are of those energies' mean size. The clean slab has no moment in rev-vdW-DF2, but r²SCAN+rVV10 has a magnetic state that is 2 meV an atom lower, which isn't used.", "method": "Plane-wave PAW DFT in our DFT code. rev-vdW-DF2 made the structures and vibrations, from starts that learned potentials proposed, and r²SCAN+rVV10, optB88-vdW and RPBE are single points on those structures. optB88-vdW is close kin to rev-vdW-DF2, so their agreement shows little, and RPBE has no dispersion, so it binds large fragments too weakly. A star marks what is adsorbed. Each fragment is alone in its cell on a clean face, where a film that grows is crowded and rough. Energies are electronic, with no zero-point energy unless they say so. The slab is Rh72, with its lowest 36 atoms held, in a cell of 1.07 nm² by 25 Å, with a dipole correction. Its k-mesh is 2×2 shifted for structures and 3×3 for energies, which are extrapolated from a Gaussian smearing of 0.2 eV. Each energy had a search for lower electronic states. rev-vdW-DF2's also tested for a magnet, and the other methods have spin only where it found one. Wavenumbers are with the slab held still, so by the reduced mass the stretch of a bond to one of its atoms is too low, by up to about half where that atom is much the lighter. Reactants and products are each at their lowest found, and apart, from runs that aren't among those timed here. Atoms count as bonded within 1.22 times the sum of their covalent radii plus 0.1 Å, and hollows of different stacking aren't told apart.", "search": "The learned potential PET-MAD began 18 scans and 40 guesses with the bonds half made, and refined the lowest, which it also tried at 24 other places. Another learned potential climbed from 32 copies of the lowest tops. DFT tried 1 of the lowest paths, and a lower one may exist. Moves between sites and conformers are taken to be faster than the step. One calculator jumped between all these structures, which is the likely cause of any warning on its trajectory's energy.", "known_errors": ["Against 15 barriers of small molecules on Ru, Rh, Ir and NiAl, derived from measurements (three are those of functionals that match molecular beams, one of them RPBE), the mean absolute error was 0.41 eV (46% of the mean size) in rev-vdW-DF2, 0.50 (55%) in r²SCAN+rVV10, 0.35 (39%) in optB88-vdW and 0.16 (18%) in RPBE. On average rev-vdW-DF2 put the 7 from the gas 0.56 eV (77%) too low, the 5 splittings on the surface 0.29 eV (31%) too low and the 3 recombinations 0.28 eV (22%) too high. In rev-vdW-DF2, 29 differences between them of over 0.2 eV (0.87 on average) were 58% off, and 86% had the right sign. So rev-vdW-DF2 missed our pass mark (0.2 eV and 25%, with differences under 50% off and 85% right in sign). RPBE met it. Trends between faces are barely tested. No measured case had a halogen, a precursor or a large ligand, or was on Mo or a silicide.", "A random 162 steps were searched again on PET-MAD alone, about three times as hard and from another seed. In rev-vdW-DF2 its top was over 0.1 eV lower (about 14% of a typical barrier) in 24, and that much higher in 11. Only 10 of the lower ones were converged saddles that lead to the products, and those were at most 0.5 eV lower.", "As a test of the program alone, VASP made r²SCAN+rVV10 single points on the same structures for 1099 steps of smaller fragments without spin. Its barriers differed from our DFT code's by a mean 0.004 eV (0.6% of their mean size), and by at most 0.03."], "outcome": "The top is a saddle that was converged on DFT's forces, with a negative curvature along its mode. DFT relaxations from its two sides gave the structures before and after it. Those could stop at 0.05 eV/Å, so either may be a shelf and no true minimum.", "top_above_the_reactants_eV": {"rev-vdW-DF2": 0.52, "r²SCAN+rVV10": 0.48, "optB88-vdW": 0.64, "RPBE": 0.76, "range": "0.28 eV, 47% of their mean size (0.16 eV without RPBE)"}, "reaction_energy_eV": {"rev-vdW-DF2": -0.63, "r²SCAN+rVV10": -0.79, "optB88-vdW": -0.44, "RPBE": -0.25, "range": "0.54 eV, 102% of their mean size (0.35 eV without RPBE)", "signs": "agree"}, "rates": {"about": "By transition-state theory, at kT/h over the highest in free energy of the top and the two sides, with no tunnelling, diffusion or count of equivalent paths. Where two fragments meet, a constant is per site, and is to be multiplied by both coverages. The adsorbate's atoms vibrate harmonically on a rigid slab, with imaginary modes and those under 50 cm⁻¹ raised to that, which understates the entropy of what is loosely bound.", "°C": [200, 300, 400], "forward": {"rev-vdW-DF2_zero_point_change_to_the_top_eV": -0.08, "rev-vdW-DF2_prefactor_over_the_top_at_300_°C_per_s": "2.8e+12", "log10_rate_constant_per_s": {"rev-vdW-DF2": [7.7, 8.6, 9.2], "r²SCAN+rVV10": [8.1, 8.9, 9.5], "optB88-vdW": [6.5, 7.5, 8.3], "RPBE": [5.2, 6.5, 7.4], "range": [2.9, 2.4, 2.1], "range_without_RPBE": [1.6, 1.4, 1.2]}}, "backward": {"rev-vdW-DF2_zero_point_change_to_the_top_eV": -0.02, "rev-vdW-DF2_prefactor_over_the_top_at_300_°C_per_s": "1.5e+13", "log10_rate_constant_per_s": {"rev-vdW-DF2": [1.1, 3.2, 4.7], "r²SCAN+rVV10": [-0.2, 2.2, 3.8], "optB88-vdW": [1.8, 3.8, 5.2], "RPBE": [2.6, 4.5, 5.8], "range": [2.8, 2.3, 2.0], "range_without_RPBE": [2.0, 1.6, 1.4]}}}, "in_rev-vdW-DF2": {"apart": {"cyclo[CCCCHCHCH]*": "C to 3 Rh; C to 2 Rh; C to 1 Rh", "CCHCHCHCC*": "C to 3 Rh (×2); C to 2 Rh; C to 1 Rh (×3)"}, "along_the_path": {"before": {"eV_against_the_top_on_the_structures_mesh": -0.49, "parting_C1–C2_Å": 1.42, "bonded": "C to 3 Rh; C to 2 Rh (×2); C to 1 Rh"}, "top": {"eV_against_the_top_on_the_structures_mesh": 0.0, "parting_C1–C2_Å": 1.87, "bonded": "C to 3 Rh (×2); C to 1 Rh; C to 2 Rh"}, "after": {"eV_against_the_top_on_the_structures_mesh": -0.12, "parting_C1–C2_Å": 2.27, "bonded": "C to 3 Rh (×2); C to 1 Rh; C to 2 Rh"}}, "at_the_top": {"bonds_to_the_slab_Å": {"C1–Rh(s)": [2.0, 2.06, 2.11], "C2–Rh(s)": [1.99, 2.05, 2.12], "C7–Rh(s)": [2.26], "C9–Rh(s)": [2.01, 2.18]}, "own_bonds_Å": {"C1–C2": 1.87, "C2–C3": 1.44, "C3–H4": 1.09, "C3–C5": 1.37, "C5–H6": 1.09, "C5–C7": 1.43, "C7–H8": 1.09, "C1–C9": 1.42, "C7–C9": 1.43}, "bader_charge_e": -0.68, "bader_charges_e": {"C1": -0.29, "C2": -0.29, "C3": 0.0, "H4": 0.06, "C5": -0.0, "H6": 0.04, "C7": -0.06, "H8": 0.06, "C9": -0.18}, "work_function_eV": {"clean": 5.15, "with_it": 4.64}, "d_band_centre_of_the_bonded_atoms_when_clean_eV": -1.78, "largest_move_of_a_slab_atom_Å": 0.27, "wavenumbers_cm-1": "146i 124 185 253 285 295 344 391 480 510 566 637 687 798 881 907 946 1011 1105 1172 1271 1337 1392 1477 3046 3066 3083", "structure_Å": "C1 0.00 0.00 0.11; C2 -0.58 1.75 0.45; C3 -1.13 1.81 1.77; H4 -1.18 2.81 2.21; C5 -1.66 0.75 2.47; H6 -2.16 0.94 3.42; C7 -1.55 -0.61 2.03; H8 -1.88 -1.40 2.71; C9 -0.67 -0.93 0.95; Rh(s) -1.27 0.78 -1.31; Rh(s) 0.91 -0.97 -1.38; Rh(s) 1.25 1.60 -0.46; Rh(s) -0.88 3.38 -0.66; Rh(s) -2.69 -1.03 0.13; Rh(s) -0.51 -2.72 0.05"}}, "run_times": ["a search for a fragment's poses with the learned potential PET-MAD (81 atoms): 872 s on 16 vCPUs (Intel Xeon).", "a search for a step's saddles with the learned potential PET-MAD (81 atoms): 1,215 s on 16 vCPUs (Intel Xeon).", "rev-vdW-DF2 search for a saddle and its ends in our DFT code, with the learned potential PET-MAD choosing the steps (81 atoms): 368 s on 16 vCPUs (AMD EPYC).", "rev-vdW-DF2 relaxation of a slab in our DFT code (72 atoms): 34 s on 16 vCPUs (AMD EPYC).", "rev-vdW-DF2 single point on a slab in our DFT code, with a search for lower electronic states, 3 runs (72 to 81 atoms): 25 to 377 s each on 16 vCPUs (AMD EPYC).", "r²SCAN+rVV10 single point on a slab in our DFT code, with a search for lower electronic states, 2 runs (72 to 81 atoms): 122 to 501 s each on 16 vCPUs (AMD EPYC, Intel Xeon).", "optB88-vdW single point on a slab in our DFT code, with a search for lower electronic states, 2 runs (72 to 81 atoms): 38 to 75 s each on 16 vCPUs (AMD EPYC).", "RPBE single point on a slab in our DFT code, with a search for lower electronic states, 2 runs (72 to 81 atoms): 29 to 39 s each on 16 vCPUs (AMD EPYC).", "searches for saddles and their ends with a learned potential, and not DFT (81 atoms): 13 s on one shared H100.", "rev-vdW-DF2 force constants of an adsorbate by finite differences in our DFT code, 2 runs (81 atoms): 579 to 814 s each on 16 vCPUs (Intel Xeon)."]}